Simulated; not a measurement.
{"formula": "K2CuGeBr5", "space_group": "Cmc2_1", "property": "refractive index and optical absorption", "method": {"name": "r²SCAN+rVV10 by independent particles, moved to HSE06's gap, without excitons, local fields, phonons or spin–orbit coupling", "program": "dft", "known_error": "In our tests on 54 crystals with direct gaps over 1.2 eV, it missed the refractive index measured below the gap by 3% on average, while Abbe numbers were about a quarter too high, and absorption near the edge was often only half the measured."}, "notes": ["The onsets share the error of HSE06's gap. In our tests on 80 compounds of Cu or Ag, HSE06 missed the measured gap by 0.35 eV on average, and was usually too narrow.", "The remaining notes are on the crystal's structure and ground state.", "r²SCAN binds monovalent Cu in halides too weakly against divalent Cu and the metal, by 0.3 to 0.5 eV for each Cu atom in our tests against measurement. So it makes the real CuCl, CuBr and CuI unstable, and halides with less Cu too stable.", "r²SCAN+rVV10 puts Cu's and Ag's filled d levels too high, so such a compound's gap is typically 1 to 2 eV too narrow, and can close."], "structure": {"cell": {"a": 4.165, "b": 18.546, "c": 13.309}, "sites": [["K", "4a", 0, 0.1146, 0], ["K", "4a", 0, 0.1267, 0.3761], ["Cu", "4a", 0, 0.4683, 0.2441], ["Ge", "4a", 0, 0.2041, 0.68], ["Br", "4a", 0, 0.0397, 0.6568], ["Br", "4a", 0, 0.2924, 0.0367], ["Br", "4a", 0, 0.3032, 0.326], ["Br", "4a", 0, 0.3458, 0.6868], ["Br", "4a", 0, 0.5014, 0.4158]], "relaxed_in": "r²SCAN+rVV10", "starting_structure": "a calculated one from the Alexandria database"}, "values": {"refractive_index_at_long_wavelengths": 1.98, "electronic_permittivity": 3.92, "refractive_index_at_589_nm": 2.05, "refractive_index_at_589_nm_by_polarisation": {"along a": 2.09, "along b": 2.04, "along c": 2.02}, "birefringence_at_long_wavelengths": 0.062, "birefringence_at_589_nm": 0.076, "abbe_number": null, "onset_of_direct_absorption_at_1_per_μm_eV": 3.43, "onset_above_band_gap_eV": 0.9, "onset_of_direct_absorption_at_10_per_μm_eV": 4.33, "direct_absorption_at_589_nm_per_μm": 0, "efficiency_of_an_ideal_solar_cell_0.5_μm_thick_by_direct_absorption_percent": 3.3}, "ground_state": {"method": "r²SCAN+rVV10", "program": "dft", "energy_above_hull_meV_per_atom": 22, "magnetic_order": "none"}, "notes_on_the_results": {"notes": ["Every transition is moved up by 1.19 eV, which makes the least direct gap 2.52 eV, as in HSE06. That is also its band gap.", "The transition across r²SCAN+rVV10's least direct gap, at Γ, is forbidden or nearly so: its Kane energy 2|p|²/m is under 0.01 eV. The first transition at that point whose mean Kane energy is 1 eV or more lies 1.41 eV higher.", "Direct absorption that is under 1 per μm, but can still matter in a thick piece, begins at the least direct gap of 2.52 eV.", "Some polarisation reaches 1 per μm at 2.81 eV, and each has done so by 3.46 eV. But they don't all reach it at once until 3.65 eV. By axis, it is first reached at 3.38 eV along a, 2.81 eV along b and 3.46 eV along c.", "Up to 10 eV, the mean ε₂, smoothed by 0.1 eV, has peaks of 2.3 at 4.5 eV, 5.0 at 5.7 eV and 5.8 at 7.0 eV.", "The mean index rises by 0.0619 from 656 to 486 nm, for an Abbe number of 17.0, which doesn't count, since the crystal absorbs at or near those wavelengths.", "Sunlight (AM1.5G) offers 5.9 mA/cm² above the band gap of 2.52 eV, of which a film 500 nm thick on a mirror, with no reflection at its front, absorbs 1.7. With only the radiative loss of a perfect absorber with that gap, a film's efficiency would be 3.3%."]}, "run_times": {"this_property": ["HSE06 single point with band energies (18 atoms, 40 k-points, bands at 2 k-points): 54 s on 32 vCPUs (Intel Xeon).", "r²SCAN+rVV10 single point with independent-particle optics (18 atoms, 40 k-points, 20-point k-mesh for the optics, 177 bands, k·p interpolation between the k-points): 3.0 min on 4 vCPUs (Intel Xeon).", "r²SCAN+rVV10 single point with independent-particle optics (18 atoms, 40 k-points, 1 k-point for the optics, 29 empty bands): 1.8 min on 4 vCPUs (Intel Xeon).", "Together these used 48 vCPU-minutes."]}}